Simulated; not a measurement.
{"formula": "NiSeO4·H2O", "space_group": "C2/c", "property": "Bader charges", "method": {"name": "r²SCAN+U (U = 2.4 eV on Ni), with Bader's analysis of the density", "program": "our DFT code", "known_error": "In our tests on over 100 crystals, our DFT code's and VASP's mean charges of an element differed by 0.01 e in the median, and by about 0.3 e at most, in perchlorates, where our DFT code's match a calculation with all the electrons."}, "notes": ["Sites are numbered by element in the order of the structure's list, and are given only where an element's atoms differ by 0.05 e or more.", "A Bader charge is not an oxidation state: in a salt it's usually smaller, and in an alloy it also counts how the atoms share the space.", "Our own script averages the atoms' charges, and gives any maximum of the density on a bond between two like atoms of a non-metal or metalloid to those atoms.", "The remaining notes are on the crystal's structure and ground state.", "In our tests on oxides of divalent Mn or Ni, the gap in r²SCAN with a U was mostly too narrow, by up to 1.8 eV.", "r²SCAN+U can choose the wrong magnetic order, or give one to a crystal that really has none."], "caution": "The crystal's structure or ground state is in some doubt; see the notes after the results.", "values": {"mean_charges_e": {"Ni": 1.43, "H": 0.65, "Se": 3.0, "O": -1.15}, "charges_of_unlike_sites_e": {"O1": -1.24, "O2": -1.13, "O3": -1.12}, "mean_basin_volumes_Å3": {"Ni": 8.9, "H": 1.6, "Se": 8.0, "O": 14.6}}, "structure": {"cell": {"a": 6.925, "b": 8.039, "c": 7.558, "beta": 117.49}, "sites": [["Ni", "4a", 0, 0, 0], ["H", "8f", 0.1295, 0.1973, 0.2995], ["Se", "4e", 0, 0.6656, 0.25], ["O", "4e", 0, 0.1237, 0.25], ["O", "8f", 0.1229, 0.2165, 0.6523], ["O", "8f", 0.1851, 0.4489, 0.9256]], "relaxed_in": "r²SCAN+U (U = 2.4 eV on Ni)", "starting_structure": "a calculated one from the Materials Project"}, "ground_state": {"method": "r²SCAN+U", "program": "our DFT code", "energy_above_hull_meV_per_atom": 0, "magnetic_order": "antiferromagnetic"}, "notes_on_the_results": {"notes": ["The remaining notes are on the crystal's structure and ground state.", "Learned potentials relaxed some other structures of this formula and put them higher, and DFT didn't calculate them, so one may still be lower."]}, "run_times": {"this_property": ["Our DFT code, r²SCAN+U single point with Bader charges (36 atoms, 120 k-points, spin-polarised): 59 s on 16 vCPUs (AMD EPYC)."]}}